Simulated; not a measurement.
{"material": "amorphous SiO₂/largely crystalline HfO₂ with an oxide layer of Al, at 3.6×10¹⁴ cations/cm²", "family": "thinner and thicker dipole layers between amorphous silica and largely crystalline hafnia", "design": {"dopant": "Al", "codopant": null, "share": 50, "cations": 4}, "added_cations_1e14_per_cm2": {"Al": 3.63}, "method": "Learned potentials made this structure. NEP89 quenched the two films, and PET-MAD relaxed them, and then, with every mass set to 25 u, melted the middle of the stack at 5000 K, held it at 3200 K for 4.5 ps, cooled it to 1400 K in 9 ps and then to 100 K, and relaxed it. r²SCAN at 500 eV (PAW, Γ point, dipole correction) then relaxed it for up to 12 steps, towards 0.12 eV/Å. Atoms tagged 0 stayed where the potentials put them, and those tagged 2 moved as one body. The undoped stacks' and crystalline oxides' values were calculated beforehand in the DFT code, with the same PAW files. A threshold shift is the vacuum step of a blank, which is the same stack with a layer of HfO₂, less this stack's. The blank's layer has as many cations as this one. What HSE06 adds to the blank is taken from a blank with eight. No cell was tested for whether bonds still join the silica to the hafnia.", "check_against_measurements": "At this dose the method failed its check. With La, Al and Y, mean shifts from the blank were 0.165 V off, where predicting no shift gives 0.166, though the three came out in the measured order. From the stack with no layer, which wasn't the check's zero, they were 0.05 V off. The measured values were interpolated or scaled from other doses, and the other elements and quantities are unchecked at this one. Measured with Al alone, in other stacks: +40 mV for each 10¹⁴/cm² (Suarez-Segovia et al., IEEE Electron Device Letters), and +0.12 V for 0.56 nm of its oxide (Zheng et al., IEEE Transactions on Electron Devices, 2022).", "limits": "There is no silicon channel, gate metal or fixed charge, and the layer was put at the interface by hand. The potentials have no explicit long-range electrostatics. PET-MAD's energies favour large dipoles more than r²SCAN's do, so it probably exaggerates differences between layers. The slab's free faces can set its gap. The melt's height is fixed by an assumed volume for each oxide, which the added thickness mostly repeats.", "note": "This is one small glass. Its step scatters from glass to glass by 0.6 to 1.2 V, depending on the layer, so only the mean of many is a prediction. A state's shares are as the DFT code divides it among the atoms, and another division would give other shares.", "zero_of_the_shifts": "The blank only adds HfO₂ to HfO₂, which should shift nothing, yet its vacuum step lies 0.21 ± 0.05 V from that of the stack with no layer, for an unknown cause. So the zero of these shifts is unsure by about that much, and those from the blank were mostly more negative than the measured ones.", "threshold_shift_of_all_cells_V": {"mean": 0.254, "standard_error": 0.081, "cells": 128, "mean_from_the_stack_with_no_layer": 0.468}, "r2SCAN": {"vacuum_step_hafnia_less_silica_eV": 0.404, "slab_gap_eV": 3.419, "highest_filled_state_shares": {"O": 0.96, "Si": 0.0, "Hf": 0.04, "Al": 0.0}, "lowest_empty_state_shares": {"O": 0.54, "Si": 0.12, "Hf": 0.33, "Al": 0.01}, "threshold_shift_V": -1.363, "largest_force_left_eV_per_angstrom": 0.082, "dopants": {"Al": {"effective_coordination_number": 4.01, "oxygen_bond_angstrom": 1.78, "share_of_its_oxygens_on_Si": 0.53, "share_of_its_oxygens_on_Hf": 0.6}}, "Si_O_Si_bridges": 41, "oxygens_on_one_Si": 13, "O_O_bonds": 0}, "structure_from_the_learned_potentials": {"cell_angstrom": [10.5, 10.5, 27.0], "elements": "O O O Si O O Si Si O O O O O O Si O O Si Si O O O Si O O Si Si Si Si O O O Si Si O O O O O O O O O Si O Si O O O O O O Si Si Si O Si O Si O Si O O Si O Si Si O O O O O O O Hf O O O Hf O O O Hf O O O O Hf Hf Hf O Hf Hf Hf O Hf Hf O Hf O Hf Hf O O O Hf Hf O O O O O Hf O O O Hf O O O Hf Hf O Hf O Hf Hf O O O O O O O O O Hf O O O O O O O O Al O O O O Al O Al Al", "tags": "0010101110110011100001100000111101010111100011001100110001111111000011002121222112111212221121211121112122122111121222122221211111122211222212121111111111", "positions_angstrom": [[1.993, 1.491, 8.596], [4.124, 2.274, 7.199], [9.202, 2.454, 11.896], [9.264, 4.665, 5.675], [8.743, 9.011, 9.804], [5.684, 2.677, 5.168], [4.699, 9.384, 9.15], [4.306, 3.62, 10.729], [6.473, 1.093, 12.427], [8.797, 4.752, 7.229], [10.482, 0.32, 13.431], [0.929, 5.964, 9.656], [2.145, 7.383, 7.659], [10.11, 0.345, 8.351], [6.522, 5.269, 10.503], [10.371, 0.112, 10.95], [3.2, 3.483, 9.569], [0.971, 0.713, 7.588], [4.201, 2.12, 5.593], [4.209, 0.537, 5.231], [8.827, 8.846, 5.684], [7.219, 4.024, 11.284], [10.18, 9.739, 9.609], [0.707, 1.694, 6.306], [6.186, 9.282, 5.664], [2.077, 8.446, 6.426], [9.853, 7.606, 5.994], [4.667, 9.713, 6.052], [5.936, 1.09, 10.937], [9.225, 7.922, 13.914], [6.145, 8.692, 9.298], [6.943, 5.01, 8.932], [0.854, 7.152, 8.624], [0.547, 5.733, 11.244], [7.365, 2.613, 7.298], [4.924, 5.084, 10.535], [4.688, 10.034, 7.64], [3.548, 8.554, 9.95], [7.764, 5.285, 13.586], [0.775, 8.583, 9.474], [4.673, 10.455, 10.597], [10.065, 7.369, 7.62], [2.804, 2.816, 5.02], [7.881, 3.848, 8.216], [5.338, 2.426, 10.324], [8.768, 3.656, 10.957], [1.689, 9.894, 7.031], [1.978, 3.761, 7.297], [0.421, 7.133, 12.053], [6.822, 6.574, 11.45], [3.549, 8.567, 5.751], [7.71, 10.076, 7.688], [3.582, 9.286, 11.453], [6.662, 6.33, 13.087], [2.926, 2.761, 8.166], [8.186, 3.61, 5.001], [1.425, 3.113, 5.912], [7.108, 0.544, 9.979], [0.964, 0.485, 12.085], [1.516, 1.946, 12.037], [7.439, 9.673, 9.185], [9.609, 5.0, 11.18], [1.642, 3.091, 17.143], [0.223, 7.381, 13.679], [9.304, 6.249, 5.258], [7.235, 2.443, 5.676], [7.643, 9.903, 6.077], [7.726, 0.898, 5.385], [8.787, 3.197, 9.392], [1.641, 4.794, 11.886], [0.268, 4.088, 5.341], [0.856, 7.983, 5.443], [8.31, 4.837, 21.946], [10.169, 3.755, 15.719], [1.765, 3.085, 21.57], [9.658, 1.232, 18.262], [8.307, 1.338, 21.942], [0.294, 10.086, 20.185], [9.68, 8.335, 20.471], [8.092, 3.264, 17.11], [7.253, 8.583, 16.721], [0.292, 3.087, 20.183], [6.334, 1.105, 15.157], [2.398, 3.522, 14.407], [9.56, 9.772, 15.965], [3.017, 10.092, 19.987], [6.794, 0.583, 17.011], [1.766, 10.086, 21.572], [1.766, 6.584, 21.566], [7.017, 6.585, 21.574], [4.558, 2.164, 15.1], [6.301, 3.96, 17.809], [4.432, 8.337, 20.468], [5.203, 9.437, 17.064], [3.06, 8.338, 21.938], [8.6, 10.07, 17.67], [8.257, 4.337, 15.238], [6.134, 4.102, 15.762], [7.013, 3.085, 21.571], [7.621, 10.201, 14.306], [10.092, 3.109, 17.662], [4.481, 4.176, 14.44], [0.617, 1.336, 21.998], [6.853, 5.711, 18.013], [3.06, 4.835, 21.936], [9.68, 1.336, 20.471], [8.508, 1.036, 13.049], [5.869, 8.339, 21.999], [5.542, 3.084, 20.18], [4.419, 8.198, 18.377], [7.906, 2.29, 14.425], [5.131, 9.982, 15.046], [1.455, 4.888, 15.75], [3.019, 6.587, 19.982], [4.361, 7.814, 15.935], [5.545, 6.587, 20.184], [4.427, 1.335, 20.471], [0.619, 4.838, 21.996], [5.189, 5.709, 13.41], [8.268, 10.086, 19.987], [7.015, 10.086, 21.57], [9.678, 4.836, 20.471], [8.31, 8.336, 21.944], [3.609, 6.48, 17.515], [0.619, 8.333, 21.997], [8.616, 6.588, 17.853], [2.913, 1.722, 16.337], [9.76, 4.963, 18.36], [2.221, 9.978, 11.875], [4.098, 0.627, 17.491], [6.584, 7.721, 14.01], [8.267, 6.586, 19.988], [0.294, 6.585, 20.177], [5.868, 4.836, 21.995], [8.639, 6.139, 15.975], [1.718, 6.244, 17.199], [4.431, 4.835, 20.466], [5.866, 1.335, 21.997], [3.013, 3.081, 19.983], [3.059, 1.337, 21.946], [4.444, 4.767, 18.284], [8.264, 3.089, 19.986], [9.436, 8.366, 18.352], [5.546, 10.087, 20.178], [3.904, 3.396, 12.294], [0.512, 9.922, 14.968], [1.716, 0.461, 15.639], [0.604, 5.969, 14.38], [1.216, 8.51, 14.274], [3.561, 5.23, 15.795], [2.145, 3.38, 12.669], [4.288, 8.597, 12.674], [4.895, 8.355, 14.317], [8.011, 8.563, 14.98]]}, "structure_after_r2SCAN": {"cell_angstrom": [10.5, 10.5, 27.0], "elements": "O O O Si O O Si Si O O O O O O Si O O Si Si O O O Si O O Si Si Si Si O O O Si Si O O O O O O O O O Si O Si O O O O O O Si Si Si O Si O Si O Si O O Si O Si Si O O O O O O O Hf O O O Hf O O O Hf O O O O Hf Hf Hf O Hf Hf Hf O Hf Hf O Hf O Hf Hf O O O Hf Hf O O O O O Hf O O O Hf O O O Hf Hf O Hf O Hf Hf O O O O O O O O O Hf O O O O O O O O Al O O O O Al O Al Al", "tags": "0010101110110011100001100000111101010111100011001100110001111111000011002121222112111212221121211121112122122111121222122221211111122211222212121111111111", "positions_angstrom": [[1.993, 1.491, 8.596], [4.124, 2.274, 7.199], [9.263, 2.382, 11.829], [9.264, 4.665, 5.675], [8.77, 8.95, 9.762], [5.684, 2.677, 5.168], [4.726, 9.348, 9.133], [4.362, 3.562, 10.707], [6.475, 1.044, 12.448], [8.797, 4.752, 7.229], [10.572, 0.232, 13.399], [0.948, 5.923, 9.599], [2.145, 7.383, 7.659], [10.11, 0.345, 8.351], [6.563, 5.225, 10.488], [10.394, 0.06, 10.942], [3.249, 3.466, 9.553], [0.971, 0.713, 7.588], [4.201, 2.12, 5.593], [4.209, 0.537, 5.231], [8.827, 8.846, 5.684], [7.261, 3.96, 11.231], [10.188, 9.717, 9.592], [0.707, 1.694, 6.306], [6.186, 9.282, 5.664], [2.077, 8.446, 6.426], [9.853, 7.606, 5.994], [4.667, 9.713, 6.052], [5.954, 1.027, 10.955], [9.337, 7.809, 13.816], [6.164, 8.637, 9.244], [6.944, 5.0, 8.907], [0.854, 7.152, 8.624], [0.623, 5.636, 11.19], [7.365, 2.613, 7.298], [4.97, 5.03, 10.529], [4.688, 10.034, 7.64], [3.583, 8.485, 9.893], [7.856, 5.173, 13.494], [0.798, 8.576, 9.465], [4.7, 10.383, 10.591], [10.065, 7.369, 7.62], [2.804, 2.816, 5.02], [7.881, 3.848, 8.216], [5.375, 2.35, 10.288], [8.82, 3.605, 10.928], [1.689, 9.894, 7.031], [1.978, 3.761, 7.297], [0.573, 7.039, 11.988], [6.906, 6.525, 11.404], [3.549, 8.567, 5.751], [7.71, 10.076, 7.688], [3.613, 9.169, 11.415], [6.766, 6.246, 13.043], [2.926, 2.761, 8.166], [8.186, 3.61, 5.001], [1.425, 3.113, 5.912], [7.142, 0.453, 10.032], [1.028, 0.392, 12.054], [1.637, 1.828, 11.979], [7.456, 9.619, 9.174], [9.665, 4.943, 11.154], [1.709, 2.984, 17.04], [0.335, 7.266, 13.613], [9.304, 6.249, 5.258], [7.235, 2.443, 5.676], [7.643, 9.903, 6.077], [7.726, 0.898, 5.385], [8.818, 3.183, 9.351], [1.709, 4.648, 11.772], [0.268, 4.088, 5.341], [0.856, 7.983, 5.443], [8.428, 4.749, 21.811], [10.234, 3.644, 15.615], [1.884, 2.996, 21.435], [9.768, 1.115, 18.138], [8.426, 1.25, 21.806], [0.412, 9.998, 20.05], [9.799, 8.247, 20.336], [8.162, 3.119, 17.001], [7.359, 8.457, 16.632], [0.41, 2.999, 20.048], [6.406, 1.004, 15.044], [2.473, 3.384, 14.367], [9.654, 9.645, 15.865], [3.135, 10.004, 19.852], [6.895, 0.453, 16.882], [1.885, 9.998, 21.437], [1.885, 6.496, 21.431], [7.135, 6.497, 21.439], [4.654, 2.076, 14.979], [6.389, 3.806, 17.744], [4.551, 8.249, 20.333], [5.303, 9.337, 16.939], [3.179, 8.249, 21.803], [8.699, 9.968, 17.584], [8.327, 4.228, 15.166], [6.209, 4.014, 15.677], [7.131, 2.997, 21.436], [7.732, 10.089, 14.192], [10.161, 2.998, 17.557], [4.576, 4.101, 14.386], [0.736, 1.248, 21.863], [7.002, 5.526, 17.942], [3.179, 4.747, 21.801], [9.798, 1.248, 20.336], [8.593, 0.934, 12.983], [5.988, 8.251, 21.863], [5.661, 2.996, 20.045], [4.53, 8.107, 18.25], [8.004, 2.179, 14.347], [5.234, 9.867, 14.912], [1.527, 4.783, 15.693], [3.137, 6.499, 19.847], [4.45, 7.709, 15.831], [5.663, 6.499, 20.049], [4.546, 1.247, 20.336], [0.738, 4.75, 21.861], [5.284, 5.636, 13.346], [8.386, 9.998, 19.852], [7.134, 9.998, 21.435], [9.797, 4.748, 20.336], [8.429, 8.248, 21.809], [3.678, 6.394, 17.428], [0.738, 8.245, 21.862], [8.711, 6.499, 17.735], [2.993, 1.654, 16.2], [9.864, 4.869, 18.219], [2.247, 9.845, 11.831], [4.223, 0.574, 17.324], [6.698, 7.634, 13.945], [8.385, 6.498, 19.853], [0.413, 6.497, 20.041], [5.986, 4.747, 21.86], [8.732, 6.037, 15.859], [1.786, 6.166, 17.101], [4.55, 4.747, 20.331], [5.985, 1.247, 21.862], [3.132, 2.993, 19.848], [3.177, 1.249, 21.811], [4.554, 4.677, 18.147], [8.383, 3.001, 19.851], [9.552, 8.273, 18.228], [5.665, 9.999, 20.043], [3.976, 3.317, 12.263], [0.618, 9.8, 14.906], [1.836, 0.347, 15.525], [0.699, 5.835, 14.275], [1.328, 8.388, 14.216], [3.622, 5.139, 15.709], [2.216, 3.275, 12.636], [4.352, 8.454, 12.593], [4.996, 8.229, 14.225], [8.146, 8.472, 14.902]]}, "run_times": ["melt and quench of 2 cells with the learned potential PET-MAD, 64 runs (154 atoms): 1,910 to 7,190 s each on 4 vCPUs (AMD EPYC, Intel Xeon).", "r²SCAN relaxation, 128 runs (154 atoms): 103 to 840 s each on 16 vCPUs (AMD EPYC, Intel Xeon).", "HSE06 single point, 4 runs (154 atoms): 361 to 595 s each on 16 vCPUs (AMD EPYC)."]}